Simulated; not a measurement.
{"formula": "CsBiHgBr6", "space_group": "P312", "property": "electric field gradients and quadrupole couplings", "method": {"name": "r²SCAN+rVV10", "program": "dft", "known_error": "These runs use's own PAW data, which differ from the ground state's."}, "notes": ["Spin–orbit coupling is left out, which can move the gradients at and beside Bi and Hg. In our tests it moved some heavy elements' by next to nothing, and Bi's in Bi₂Se₃ by over half.", "We haven't compared a gradient at Hg with measurement, so the known error doesn't cover it.", "The remaining notes are on the crystal's structure and ground state.", "With spin–orbit coupling a gap in r²SCAN+rVV10 is usually too narrow, so it needn't be nearer the real one than the gap without."], "caution": "The crystal's structure or ground state is in some doubt; see the notes after the results.", "structure": {"cell": {"a": 7.339, "c": 7.806}, "sites": [["Cs", "1a", 0, 0, 0], ["Bi", "1d", "1/3", "2/3", 0.5], ["Hg", "1f", "2/3", "1/3", 0.5], ["Br", "6l", 0.3795, 0.0054, 0.7138]], "relaxed_in": "r²SCAN+rVV10", "starting_structure": "a calculated one from the Alexandria database"}, "values": {"sites": {"Cs": {"Vzz_1e21_V_per_m2": -3.21, "asymmetry": 0.0, "isotope": "133Cs", "quadrupole_coupling_size_MHz": 0.266, "highest_NQR_line_MHz": 0.057}, "Bi": {"Vzz_1e21_V_per_m2": -1.04, "asymmetry": 0.0, "Vzz_axis": "along c", "isotope": "209Bi", "quadrupole_coupling_size_MHz": 10.6, "highest_NQR_line_MHz": 1.77}, "Hg": {"Vzz_1e21_V_per_m2": -1.19, "asymmetry": 0.0, "isotope": "201Hg", "quadrupole_coupling_size_MHz": 11.1, "highest_NQR_line_MHz": 5.56}, "Br": {"Vzz_1e21_V_per_m2": -20.7, "asymmetry": 0.52, "isotope": "79Br", "quadrupole_coupling_size_MHz": 154, "highest_NQR_line_MHz": 80.6}}}, "ground_state": {"method": "r²SCAN+rVV10", "program": "dft", "energy_above_hull_meV_per_atom": 58, "magnetic_order": "none"}, "notes_on_the_results": {"notes": ["The gradients are for atoms at rest. Vzz is the tensor's principal value of largest size. A coupling is the size of eQVzz/h, for the isotope's tabulated quadrupole moment Q (Stone, IAEA, INDC(NDS)-0833, 2021, and for Bi arXiv:2503.19488).", "By Löwdin's projections in the DFT code, Bi's p orbital along the axis of Vzz holds 0.67 electrons, and the two across it 0.67 each on average. These counts move charge from anions to cations, so they compare only between sites with like neighbours, and to about 0.03 electron. In our tests an imbalance of under 0.2 electron followed the gradient poorly.", "The remaining notes are on the crystal's structure and ground state.", "Spin–orbit coupling narrows the gap in r²SCAN+rVV10 little, if at all. In our tests on such compounds of Pb, Bi or Po, that gap was typically 20 to 30% narrower than HSE06's, which may itself be too wide."]}, "run_times": {"this_property": ["r²SCAN+rVV10 single point with electric field gradients (9 atoms, 5×5×5 k-mesh): 38 s on 4 vCPUs (Intel Xeon).", "r²SCAN+rVV10 single point (9 atoms, 5×5×5 k-mesh): 23 s on 4 vCPUs (Intel Xeon).", "Together these used 4.1 vCPU-minutes."]}}